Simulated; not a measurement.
{"formula": "Ba6Ag2Zn", "space_group": "Immm", "property": "Bader charges", "method": {"name": "r²SCAN, with Bader's analysis of the density", "program": "our DFT code", "known_error": "In our tests on over 100 crystals, our DFT code's and VASP's mean charges of an element differed by 0.01 e in the median, and by about 0.3 e at most, in perchlorates, where our DFT code's match a calculation with all the electrons."}, "notes": ["Sites are numbered by element in the order of the structure's list, and are given only where an element's atoms differ by 0.05 e or more.", "A Bader charge is not an oxidation state: in a salt it's usually smaller, and in an alloy it also counts how the atoms share the space.", "Our own script averages the atoms' charges, and gives any maximum of the density on a bond between two like atoms of a non-metal or metalloid to those atoms.", "The remaining notes are on the crystal's structure and ground state.", "r²SCAN can give a metal moments that are too large, or that the real one lacks, and can choose the wrong order."], "caution": "Some of these results are doubtful; see the notes after them.", "values": {"mean_charges_e": null}, "structure": {"cell": {"a": 11.085, "b": 11.837, "c": 12.004}, "sites": [["Ba", "8l", 0, 0.3236, 0.2495], ["Ba", "8m", 0.1872, 0, 0.1619], ["Ba", "8n", 0.2702, 0.333, 0], ["Ag", "4g", 0, 0.1747, 0], ["Ag", "4i", 0, 0, 0.3829], ["Zn", "2b", 0, 0.5, 0.5], ["Zn", "2d", 0.5, 0, 0.5]], "relaxed_in": "r²SCAN", "starting_structure": "a guess, made by putting other elements into a known structure and scaling its cell"}, "ground_state": {"method": "r²SCAN", "program": "our DFT code", "energy_above_hull_meV_per_atom": 29, "magnetic_order": "ferromagnetic", "kind_of_order_is_decided_in_this_method": false}, "notes_on_the_results": {"notes": ["A run for this analysis departs from the ground state's: a moment differs by 0.70 μB. So one of the two isn't converged, or they are in different states. For that reason its figures, which follow, don't count as the crystal's values.", "Bader charges, in e, as each element's mean: Ba +0.76, Ag −1.33 and Zn −1.74.", "The density has maxima away from the nuclei, whose 0.13 electrons per formula unit belong to no atom.", "Where an element's atoms differ, their charges by site are: Ba1 +0.61, Ba2 +0.84, Ba3 +0.82, Ag1 −1.37, Ag2 −1.29, Zn1 −1.79 and Zn2 −1.68.", "The atoms' regions have mean volumes, in Å³, of: Ba 41.6, Ag 42.5 and Zn 56.0.", "The remaining notes are on the crystal's structure and ground state.", "Another structure of this formula, one from Alexandria in space group Fmmm, lies 24 meV per atom below the crystal."]}, "run_times": {"this_property": ["Our DFT code, r²SCAN single point with Bader charges (18 atoms, 108 k-points, spin-polarised): 4.0 min on 16 vCPUs (AMD EPYC)."]}}